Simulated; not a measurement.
{"formula": "YVS4", "space_group": "P-1", "property": "relaxed structure and formation energy", "method": {"name": "r²SCAN+rVV10", "program": "dft", "known_error": "On layered crystals in our tests, it missed measured formation enthalpies by 0.08 eV per atom and volumes by 1.9% on average. Its competing phases and elements may have used any of our builds. Put on one zero, their energies agreed within 0.13 meV per atom in nine of ten, but about one magnetic run in fifty ended in another state."}, "notes": ["The hull is built from a list of measured and predicted phases of these elements, in the same method. Most of those were relaxed by a learned potential and then loosely by DFT, which in a few left the potential's cell as it was.", "In our tests the cohesive energies of 22 transition metals missed by 0.4 eV per atom on average, and a compound carries its elements' errors in proportion.", "A label such as S1 counts that element's sites, in the structure's order.", "Our list of phases has no other structure of this formula, so none was compared.", "The gap in r²SCAN+rVV10 is typically 20 to 30% too narrow, by our tests."], "structure": {"cell": {"a": 6.532, "b": 6.695, "c": 6.795, "alpha": 86.1, "beta": 89.73, "gamma": 81}, "sites": [["Y", "2i", 0.205, 0.201, 0.067], ["V", "2i", 0.2996, 0.7626, 0.8026], ["S", "2i", 0.0798, 0.0326, 0.7352], ["S", "2i", 0.1129, 0.5249, 0.777], ["S", "2i", 0.4021, 0.7819, 0.0993], ["S", "2i", 0.4402, 0.2559, 0.3829]], "relaxed_in": "r²SCAN+rVV10", "before_relaxation": {"source": "a calculated one from the Open Quantum Materials Database", "space_group": "P-1", "cell": {"a": 6.507, "b": 6.703, "c": 7.34, "alpha": 88.28, "beta": 88.29, "gamma": 82.11}, "sites": [["Y", "2i", 0.2029, 0.2052, 0.058], ["V", "2i", 0.3042, 0.7559, 0.8131], ["S", "2i", 0.0857, 0.0199, 0.7491], ["S", "2i", 0.116, 0.5134, 0.7893], ["S", "2i", 0.3929, 0.786, 0.0904], ["S", "2i", 0.4258, 0.2633, 0.3575]]}}, "values": {"formation_energy_eV_per_atom": -1.448, "energy_above_hull_meV_per_atom": 102, "cohesive_energy_eV_per_atom": 5.05, "band_gap_eV": 1.49, "gap_is_direct": false, "least_direct_gap_eV": 1.64, "density_g_per_cm3": 3.04, "volume_Å3_per_atom": 24.4, "magnetic_order": "none", "dimensions_of_bonding": 2, "is_polar": false, "nearest_neighbours_Å": {"V–S": 2.1, "Y–S": 2.72}, "neighbours": {"Y": "7 S at 2.72 to 2.89 Å and 2 V at 3.39 and 3.41 Å", "V": "4 S (1 at 2.10, 2 at 2.15 and 1 at 2.17 Å) and 2 Y at 3.39 and 3.41 Å [VS₄ tetrahedron, angles 102 to 115°]", "S1": "1 V at 2.15 Å and 2 Y at 2.77 and 2.88 Å", "S2": "1 V at 2.17 Å and 2 Y at 2.80 and 2.82 Å", "S3": "1 V at 2.15 Å and 2 Y at 2.81 and 2.89 Å", "S4": "1 V at 2.10 Å and 1 Y at 2.72 Å"}, "lowest_mixture_of_other_formulas": [{"formula": "YS2", "space_group": "P2_1/c", "share_of_atoms": 0.5, "formation_energy_eV_per_atom": -2.037, "structure_is_by_analogy": true}, {"formula": "V5S8", "space_group": "C2/m", "share_of_atoms": 0.361, "formation_energy_eV_per_atom": -1.218, "structure_is_from": "the Materials Project"}, {"formula": "VS4", "space_group": "C2/c", "share_of_atoms": 0.139, "formation_energy_eV_per_atom": -0.661, "structure_is_from": "the Materials Project"}], "energy_above_that_mixture_meV_per_atom": 102}, "notes_on_the_results": {"notes": ["DFT reaches this structure both by itself and after a learned potential has taken the relaxation's first steps. No distortion of lower symmetry was looked for, except any that an order of spins or orbitals brings, so the crystal may be unstable against one.", "Through its 7 S, Y shares edges with 3 Y and 3 V, and a corner with 1 V. Through its 4 S, V shares edges with 3 Y, and a corner with 1 Y.", "The strongest bonds, judged by their lengths, form layers, and the shortest contact between those is S–S at 3.44 Å.", "The formation energy is relative to hcp Y (ferromagnetic in r²SCAN+rVV10, unlike the real metal; the moments lower that metal by about 40 meV per Y atom), bcc V and orthorhombic S₈.", "No moments survive from a start with parallel spins.", "The band gap is indirect, from a point near k = (0.4, −0.33, 0) to the zone-boundary point k = (0, 0, 0.5). The least direct gap lies at a point near k = (0.17, 0.06, 0.33). Here k is in the reciprocal axes of the conventional cell."]}, "run_times": {"relaxation_and_ground_state": ["The learned potential PET-OMat, first guess at the structure, which DFT may not use (12 atoms): 9 s on 4 vCPUs (Intel Xeon).", "r²SCAN+rVV10 single point, 2 runs (12 atoms, 36 k-points, spin-polarised): 8 s each on 16 vCPUs (AMD EPYC).", "r²SCAN+rVV10 relaxation, 5 runs (12 atoms): from 6 s (36 k-points, 2 steps) to 10 s (144 k-points, 2 steps) on 16 vCPUs (AMD EPYC), summing to 40 s.", "r²SCAN+rVV10 single point with band energies, 2 runs (12 atoms, 36 k-points): 8 s (bands at 90 k-points) and 9 s (bands at 125 k-points) on 16 vCPUs (AMD EPYC).", "r²SCAN+rVV10 single point with band energies (12 atoms, 36 k-points, bands at 15 k-points): 9 s on 4 vCPUs (AMD EPYC).", "Together these used 21 vCPU-minutes."]}}